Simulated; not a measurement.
{"formula": "Pr14C14Cl9", "space_group": "Pc", "property": "electric field gradients and quadrupole couplings", "method": {"name": "r²SCAN", "program": "our DFT code", "known_error": "In our tests on 74 crystals, 83 quadrupole couplings of various elements lay typically 10% from the measured ones, and within 25% four times in five, though small ones can be far off."}, "notes": ["The gradients are for atoms at rest. Vzz is the tensor's principal value of largest size. A coupling is the size of eQVzz/h, for the isotope's tabulated quadrupole moment Q (Stone, IAEA, INDC(NDS)-0833, 2021). A site's number counts its element's sites in the structure's order.", "In our tests on five metals of lanthanides with 4f in the core, each relaxed in both codes, our DFT code's and VASP's gradients at atoms other than the lanthanide and Pt differed by up to a quarter, and small ones and their asymmetries by more.", "Any hyperfine field from the 4f moments of Pr is left out.", "The remaining notes are on the crystal's structure and ground state.", "Pr is calculated as trivalent, with its 4f electrons held in the core, so their moment and levels are left out. Its PAW file is pslibrary's, regenerated with an added f projector that was set by agreement with VASP."], "caution": "Some of these results are doubtful; see the notes after them.", "structure": {"cell": {"a": 7.677, "b": 29.936, "c": 6.868, "beta": 103.85}, "sites": [["Pr", "2a", 0, 0.0302, 0], ["Pr", "2a", 0.0089, 0.3984, 0.5189], ["Pr", "2a", 0.0791, 0.1035, 0.507], ["Pr", "2a", 0.0856, 0.33, 0.0116], ["Pr", "2a", 0.1598, 0.1712, 0.9927], ["Pr", "2a", 0.1621, 0.2586, 0.4986], ["Pr", "2a", 0.5538, 0.4561, 0.2906], ["Pr", "2a", 0.6218, 0.0436, 0.271], ["Pr", "2a", 0.6326, 0.3858, 0.7774], ["Pr", "2a", 0.7015, 0.1125, 0.7567], ["Pr", "2a", 0.7098, 0.3181, 0.2698], ["Pr", "2a", 0.7818, 0.1857, 0.2645], ["Pr", "2a", 0.7868, 0.2466, 0.7678], ["Pr", "2a", 0.9288, 0.4693, 0.0202], ["C", "2a", 0.0141, 0.1955, 0.6085], ["C", "2a", 0.0193, 0.2355, 0.1102], ["C", "2a", 0.6964, 0.4799, 0.6784], ["C", "2a", 0.7589, 0.4062, 0.1742], ["C", "2a", 0.7673, 0.02, 0.6557], ["C", "2a", 0.8067, 0.4492, 0.6292], ["C", "2a", 0.8293, 0.0952, 0.1599], ["C", "2a", 0.8396, 0.3357, 0.6718], ["C", "2a", 0.8795, 0.0506, 0.6077], ["C", "2a", 0.88, 0.3803, 0.1168], ["C", "2a", 0.9014, 0.165, 0.6563], ["C", "2a", 0.9101, 0.2665, 0.1596], ["C", "2a", 0.9502, 0.1205, 0.1044], ["C", "2a", 0.9598, 0.3096, 0.614], ["Cl", "2a", 0.2048, 0.4738, 0.4081], ["Cl", "2a", 0.2693, 0.0269, 0.3887], ["Cl", "2a", 0.2727, 0.4131, 0.9121], ["Cl", "2a", 0.3429, 0.0838, 0.8903], ["Cl", "2a", 0.3599, 0.3587, 0.3937], ["Cl", "2a", 0.4399, 0.1325, 0.3727], ["Cl", "2a", 0.4444, 0.3031, 0.876], ["Cl", "2a", 0.512, 0.2438, 0.3794], ["Cl", "2a", 0.5115, 0.1903, 0.8756]], "relaxed_in": "r²SCAN", "starting_structure": "a calculated one from the Materials Project"}, "values": {"sites": {"Pr1": {"Vzz_1e21_V_per_m2": null}, "Pr2": {"Vzz_1e21_V_per_m2": null}, "Pr3": {"Vzz_1e21_V_per_m2": null}, "Pr4": {"Vzz_1e21_V_per_m2": null}, "Pr5": {"Vzz_1e21_V_per_m2": null}, "Pr6": {"Vzz_1e21_V_per_m2": null}, "Pr7": {"Vzz_1e21_V_per_m2": null}, "Pr8": {"Vzz_1e21_V_per_m2": null}, "Pr9": {"Vzz_1e21_V_per_m2": null}, "Pr10": {"Vzz_1e21_V_per_m2": null}, "Pr11": {"Vzz_1e21_V_per_m2": null}, "Pr12": {"Vzz_1e21_V_per_m2": null}, "Pr13": {"Vzz_1e21_V_per_m2": null}, "Pr14": {"Vzz_1e21_V_per_m2": null}, "C1": {"Vzz_1e21_V_per_m2": -3.95, "asymmetry": 0.4}, "C2": {"Vzz_1e21_V_per_m2": -4.26, "asymmetry": 0.39}, "C3": {"Vzz_1e21_V_per_m2": -4.13, "asymmetry": 0.42}, "C4": {"Vzz_1e21_V_per_m2": -4.24, "asymmetry": 0.1}, "C5": {"Vzz_1e21_V_per_m2": -4.08, "asymmetry": 0.38}, "C6": {"Vzz_1e21_V_per_m2": -4.04, "asymmetry": 0.16}, "C7": {"Vzz_1e21_V_per_m2": -4.86, "asymmetry": 0.19}, "C8": {"Vzz_1e21_V_per_m2": -4.35, "asymmetry": 0.09}, "C9": {"Vzz_1e21_V_per_m2": -3.95, "asymmetry": 0.07}, "C10": {"Vzz_1e21_V_per_m2": -4.33, "asymmetry": 0.1}, "C11": {"Vzz_1e21_V_per_m2": -3.91, "asymmetry": 0.09}, "C12": {"Vzz_1e21_V_per_m2": -4.08, "asymmetry": 0.13}, "C13": {"Vzz_1e21_V_per_m2": -4.85, "asymmetry": 0.18}, "C14": {"Vzz_1e21_V_per_m2": -4.28, "asymmetry": 0.1}, "Cl1": {"Vzz_1e21_V_per_m2": 2.48, "asymmetry": 0.87, "Vzz_axis": "at 60° to its shortest bond (to Pr)", "isotope": "35Cl", "quadrupole_coupling_size_MHz": 4.9, "highest_NQR_line_MHz": 2.74}, "Cl2": {"Vzz_1e21_V_per_m2": -2.92, "asymmetry": 0.92, "Vzz_axis": "at 60° to its shortest bond (to Pr)", "isotope": "35Cl", "quadrupole_coupling_size_MHz": 5.77, "highest_NQR_line_MHz": 3.27}, "Cl3": {"Vzz_1e21_V_per_m2": -3.59, "asymmetry": 0.43, "Vzz_axis": "at 71° to its shortest bond (to Pr)", "isotope": "35Cl", "quadrupole_coupling_size_MHz": 7.09, "highest_NQR_line_MHz": 3.65}, "Cl4": {"Vzz_1e21_V_per_m2": -4.54, "asymmetry": 0.42, "Vzz_axis": "at 74° to its shortest bond (to Pr)", "isotope": "35Cl", "quadrupole_coupling_size_MHz": 8.96, "highest_NQR_line_MHz": 4.61}, "Cl5": {"Vzz_1e21_V_per_m2": -3.51, "asymmetry": 0.95, "Vzz_axis": "at 68° to its shortest bond (to Pr)", "isotope": "35Cl", "quadrupole_coupling_size_MHz": 6.94, "highest_NQR_line_MHz": 3.96}, "Cl6": {"Vzz_1e21_V_per_m2": -4.51, "asymmetry": 0.41, "Vzz_axis": "at 74° to its shortest bond (to Pr)", "isotope": "35Cl", "quadrupole_coupling_size_MHz": 8.91, "highest_NQR_line_MHz": 4.58}, "Cl7": {"Vzz_1e21_V_per_m2": -3.67, "asymmetry": 0.45, "Vzz_axis": "at 72° to its shortest bond (to Pr)", "isotope": "35Cl", "quadrupole_coupling_size_MHz": 7.25, "highest_NQR_line_MHz": 3.74}, "Cl8": {"Vzz_1e21_V_per_m2": 2.72, "asymmetry": 0.9, "Vzz_axis": "towards a neighbouring Pr", "isotope": "35Cl", "quadrupole_coupling_size_MHz": 5.38, "highest_NQR_line_MHz": 3.03}, "Cl9": {"Vzz_1e21_V_per_m2": -2.69, "asymmetry": 0.95, "Vzz_axis": "at 59° to its shortest bond (to Pr)", "isotope": "35Cl", "quadrupole_coupling_size_MHz": 5.3, "highest_NQR_line_MHz": 3.03}}}, "ground_state": {"method": "r²SCAN", "program": "our DFT code", "energy_above_hull_meV_per_atom": 0, "magnetic_order_without_4f_moments": "none"}, "notes_on_the_results": {"notes": ["In 10²¹ V/m², Vzz comes out as +4.66 (asymmetry 0.92) at Pr1, +6.81 (asymmetry 0.77) at Pr2, −6.02 (asymmetry 0.62) at Pr3, −8.89 (asymmetry 0.21) at Pr4, +9.47 (asymmetry 0.27) at Pr5, −9.63 (asymmetry 0.80) at Pr6, −9.2 (asymmetry 0.87) at Pr7, +9.56 (asymmetry 0.35) at Pr8, −8.4 (asymmetry 0.22) at Pr9, −6.79 (asymmetry 0.31) at Pr10, +7.54 (asymmetry 0.61) at Pr11, −4.86 (asymmetry 0.97) at Pr12, +5.54 (asymmetry 0.57) at Pr13 and +5.89 (asymmetry 0.60) at Pr14. That isn't given as a value, since the 4f electrons are frozen as a round shell, which leaves out their own gradient.", "By Löwdin's projections, Cl4's p orbital along the axis of Vzz holds 1.88 electrons, and the two across it 1.81 each on average; Cl6's p orbital along the axis of Vzz holds 1.88 electrons, and the two across it 1.81 each on average; Cl7's p orbital along the axis of Vzz holds 1.87 electrons, and the two across it 1.82 each on average. These counts move charge from anions to cations, so they compare only between sites with like neighbours, and to about 0.03 electron. In our tests an imbalance of under 0.2 electron followed the gradient poorly.", "At C1, C2, C3, C4, C5, C6, C7, C8, C9, C10, C11, C12, C13 and C14, a coarser mesh of k-points may change the gradient by up to a quarter, or by 0.04 × 10²¹ V/m² where it is small.", "Where the asymmetry is near 1, Vzz's sign and axis say little."]}, "run_times": {"this_property": ["Our DFT code, r²SCAN single point with electric field gradients, 2 runs (74 atoms): 4.3 min (36 k-points) and 17 min (70 k-points) on 16 vCPUs (Intel Xeon).", "Our DFT code, r²SCAN single point (74 atoms, 60 k-points): 9.6 min on 16 vCPUs (Intel Xeon).", "Together these used 8.3 vCPU-hours."]}}